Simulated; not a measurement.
{"material": "amorphous SiO₂/largely crystalline HfO₂ with an oxide layer of Sm, at 3.6×10¹⁴ cations/cm²", "family": "thinner and thicker dipole layers between amorphous silica and largely crystalline hafnia", "design": {"dopant": "Sm", "codopant": null, "share": 50, "cations": 4}, "added_cations_1e14_per_cm2": {"Sm": 3.63}, "method": "Learned potentials made this structure. NEP89 quenched the two films, and PET-MAD relaxed them, and then, with every mass set to 25 u, melted the middle of the stack at 5000 K, held it at 3200 K for 4.5 ps, cooled it to 1400 K in 9 ps and then to 100 K, and relaxed it. r²SCAN in our DFT code at 500 eV (PAW, Γ point, dipole correction) then relaxed it for up to 12 steps, towards 0.12 eV/Å. Atoms tagged 0 stayed where the potentials put them, and those tagged 2 moved as one body. The undoped stacks' and crystalline oxides' values were calculated beforehand in our DFT code, with the same PAW files. A threshold shift is the vacuum step of a blank, which is the same stack with a layer of HfO₂, less this stack's. The learned potential is poor for open 4f shells, so it melted Y in place of Sm, and only the DFT relaxation tells the two apart. There Sm is trivalent, with its 4f electrons held in the core, so their levels are left out of the gap. The blank's layer has as many cations as this one. What HSE06 adds to the blank is taken from a blank with eight. No cell was tested for whether bonds still join the silica to the hafnia.", "check_against_measurements": "At this dose the method failed its check. With La, Al and Y, mean shifts from the blank were 0.165 V off, where predicting no shift gives 0.166, though the three came out in the measured order. From the stack with no layer, which wasn't the check's zero, they were 0.05 V off. The measured values were interpolated or scaled from other doses, and the other elements and quantities are unchecked at this one. No measured shift was compared for Sm.", "limits": "There is no silicon channel, gate metal or fixed charge, and the layer was put at the interface by hand. The potentials have no explicit long-range electrostatics. PET-MAD's energies favour large dipoles more than r²SCAN's do, so it probably exaggerates differences between layers. The slab's free faces can set its gap. The melt's height is fixed by an assumed volume for each oxide, which the added thickness mostly repeats.", "note": "This is one small glass. Its step scatters from glass to glass by 0.6 to 1.2 V, depending on the layer, so only the mean of many is a prediction. A state's shares are as our DFT code divides it among the atoms, and another division would give other shares.", "caution": "Some of these results are doubtful; see the notes after them.", "zero_of_the_shifts": "The blank only adds HfO₂ to HfO₂, which should shift nothing, yet its vacuum step lies 0.21 ± 0.05 V from that of the stack with no layer, for an unknown cause. So the zero of these shifts is unsure by about that much, and those from the blank were mostly more negative than the measured ones.", "threshold_shift_of_all_cells_V": {"mean": -0.344, "standard_error": 0.074, "cells": 128, "mean_from_the_stack_with_no_layer": -0.13}, "r2SCAN": {"vacuum_step_hafnia_less_silica_eV": -0.867, "slab_gap_eV": 4.522, "highest_filled_state_shares": {"Si": 0.0, "O": 0.96, "Hf": 0.04, "Sm": 0.0}, "lowest_empty_state_shares": {"Si": 0.01, "O": 0.45, "Hf": 0.44, "Sm": 0.09}, "threshold_shift_V": -0.94, "largest_force_left_eV_per_angstrom": 0.098, "dopants": {"Sm": {"effective_coordination_number": 5.37, "oxygen_bond_angstrom": 2.351, "share_of_its_oxygens_on_Si": 0.43, "share_of_its_oxygens_on_Hf": 0.71}}, "Si_O_Si_bridges": 43, "oxygens_on_one_Si": 10, "O_O_bonds": 0}, "structure_from_the_learned_potentials": {"cell_angstrom": [10.5, 10.5, 28.0], "elements": "Si O O Si O O Si O O O O O O O O O O O Si Si O Si O O O O Si Si O O Si O O Si Si O Si O Si Si O O O O Si Si O O O O O O O Si Si O O O Si Si Si O O Si O O O Si O O O Si O Hf Hf O Hf O O O Hf O O Hf O O O O O O Hf Hf Hf O O O O Hf O Hf Hf O O Hf Hf O O Hf O Hf Hf O Hf O Hf O Hf O O O O O Hf O O Hf O O O Hf O O O O O O O O O O O Hf O Hf O O Sm Sm Sm O O O O Sm", "tags": "1101100101110010011011110110010001000101000001111001001000110110100010101112221221122122211212112222111212211222211211112211221211212112212211121111111111", "positions_angstrom": [[4.462, 8.047, 10.362], [3.528, 6.782, 9.871], [6.627, 9.704, 5.533], [10.134, 0.65, 11.277], [6.813, 6.364, 12.465], [6.718, 4.893, 7.727], [4.509, 2.993, 8.44], [5.886, 2.927, 9.304], [7.6, 8.615, 7.825], [0.928, 0.581, 12.215], [7.745, 3.895, 12.725], [5.968, 7.733, 9.787], [5.556, 5.339, 5.39], [1.045, 4.351, 6.051], [4.047, 9.562, 9.892], [8.348, 3.036, 8.39], [1.243, 9.675, 5.664], [7.483, 4.809, 10.272], [0.299, 6.022, 11.278], [0.204, 8.68, 6.441], [4.244, 8.032, 11.95], [7.31, 10.297, 12.055], [3.559, 0.893, 12.353], [0.59, 7.323, 10.324], [4.457, 6.346, 7.51], [8.805, 0.39, 12.18], [0.998, 6.369, 14.294], [7.862, 9.688, 6.61], [9.864, 2.401, 6.354], [0.591, 4.661, 10.457], [4.021, 10.445, 8.55], [7.293, 3.114, 5.942], [2.915, 6.08, 5.417], [0.799, 3.104, 10.03], [3.371, 5.82, 8.572], [4.822, 3.277, 6.861], [7.117, 3.914, 8.971], [10.299, 9.951, 10.231], [1.555, 5.878, 6.306], [7.826, 5.238, 11.81], [3.652, 4.265, 8.99], [3.831, 10.454, 5.43], [1.917, 5.953, 7.888], [3.85, 1.557, 8.639], [6.113, 4.17, 6.388], [2.172, 1.644, 12.256], [10.421, 7.409, 14.803], [9.294, 5.919, 11.857], [7.109, 9.904, 10.46], [1.891, 1.73, 6.282], [5.171, 9.845, 7.568], [7.871, 1.831, 16.774], [8.015, 0.734, 7.099], [0.844, 2.901, 6.787], [6.729, 7.452, 13.714], [9.223, 9.119, 5.932], [2.683, 10.059, 7.714], [0.941, 3.118, 8.4], [10.255, 8.5, 9.554], [7.306, 8.587, 9.45], [2.395, 0.167, 6.228], [1.276, 6.161, 12.607], [7.763, 7.118, 14.881], [8.362, 2.306, 6.92], [2.074, 2.559, 10.88], [4.749, 7.971, 5.511], [0.517, 7.113, 6.049], [4.431, 6.442, 5.896], [8.739, 7.932, 9.84], [0.293, 8.938, 8.048], [10.081, 2.099, 10.507], [5.069, 9.499, 5.969], [6.92, 8.981, 13.012], [6.5, 1.992, 18.448], [6.101, 2.983, 13.326], [3.799, 9.118, 20.79], [4.916, 7.37, 21.079], [6.281, 0.367, 22.552], [5.242, 8.991, 16.914], [3.798, 5.624, 20.791], [4.914, 0.369, 21.077], [7.872, 9.298, 16.709], [5.322, 5.579, 16.856], [7.58, 9.112, 22.18], [3.799, 2.121, 20.789], [3.449, 4.231, 15.063], [9.049, 5.616, 20.791], [6.326, 2.113, 20.593], [8.724, 0.363, 22.602], [2.604, 2.967, 17.177], [9.058, 7.602, 16.334], [2.331, 9.117, 22.184], [1.162, 2.166, 18.37], [3.475, 3.871, 22.603], [9.671, 5.719, 16.984], [5.224, 7.343, 19.004], [8.724, 3.861, 22.601], [4.914, 3.872, 21.077], [8.729, 7.365, 22.608], [7.576, 2.112, 22.178], [3.954, 0.02, 17.166], [0.081, 7.506, 18.966], [7.544, 3.964, 18.134], [2.328, 2.119, 22.179], [4.574, 3.72, 16.624], [1.032, 3.869, 22.553], [9.051, 9.112, 20.79], [1.138, 9.26, 18.45], [7.685, 0.258, 18.8], [10.168, 7.364, 21.082], [10.164, 3.864, 21.078], [1.08, 9.108, 20.6], [7.579, 5.614, 22.18], [7.66, 7.174, 18.049], [6.539, 8.945, 18.398], [3.48, 7.371, 22.61], [8.996, 0.307, 17.308], [5.125, 1.799, 16.97], [5.12, 3.778, 18.849], [5.175, 0.273, 18.955], [6.327, 9.111, 20.596], [6.287, 7.365, 22.553], [1.682, 3.315, 15.309], [2.34, 0.525, 18.378], [6.282, 3.868, 22.551], [2.328, 5.62, 22.183], [2.307, 5.853, 17.478], [1.076, 2.113, 20.595], [10.37, 9.244, 16.893], [0.659, 5.687, 18.379], [6.327, 5.614, 20.595], [5.193, 7.41, 14.282], [1.077, 5.613, 20.597], [0.093, 3.822, 18.958], [4.826, 4.15, 12.561], [3.475, 0.37, 22.602], [9.048, 2.112, 20.787], [10.365, 0.501, 18.876], [1.037, 7.364, 22.558], [1.033, 0.369, 22.553], [0.092, 2.318, 16.569], [6.407, 5.648, 18.526], [2.727, 8.739, 17.488], [10.165, 0.363, 21.078], [2.531, 6.804, 14.646], [6.241, 3.505, 15.213], [4.508, 9.87, 13.433], [3.879, 6.019, 13.041], [8.601, 3.798, 16.315], [6.291, 0.899, 12.719], [3.654, 0.016, 15.23], [1.819, 2.507, 13.577], [0.58, 4.859, 14.816], [3.818, 7.173, 16.488]]}, "structure_after_r2SCAN": {"cell_angstrom": [10.5, 10.5, 28.0], "elements": "Si O O Si O O Si O O O O O O O O O O O Si Si O Si O O O O Si Si O O Si O O Si Si O Si O Si Si O O O O Si Si O O O O O O O Si Si O O O Si Si Si O O Si O O O Si O O O Si O Hf Hf O Hf O O O Hf O O Hf O O O O O O Hf Hf Hf O O O O Hf O Hf Hf O O Hf Hf O O Hf O Hf Hf O Hf O Hf O Hf O O O O O Hf O O Hf O O O Hf O O O O O O O O O O O Hf O Hf O O Sm Sm Sm O O O O Sm", "tags": "1101100101110010011011110110010001000101000001111001001000110110100010101112221221122122211212112222111212211222211211112211221211212112212211121111111111", "positions_angstrom": [[4.54, 8.066, 10.344], [3.618, 6.763, 9.886], [6.627, 9.704, 5.533], [10.441, 0.518, 11.328], [6.99, 6.286, 12.393], [6.718, 4.893, 7.727], [4.509, 2.993, 8.44], [5.886, 2.937, 9.302], [7.6, 8.615, 7.825], [1.284, 0.538, 12.202], [8.069, 3.85, 12.685], [6.052, 7.77, 9.785], [5.556, 5.339, 5.39], [1.045, 4.351, 6.051], [4.053, 9.54, 9.859], [8.348, 3.036, 8.39], [1.243, 9.675, 5.664], [7.591, 4.787, 10.241], [0.484, 5.927, 11.188], [0.204, 8.68, 6.441], [4.425, 8.1, 11.927], [7.628, 10.232, 12.046], [3.931, 0.902, 12.1], [0.699, 7.151, 10.14], [4.457, 6.346, 7.51], [9.132, 0.27, 12.256], [1.324, 6.457, 14.049], [7.862, 9.688, 6.61], [9.864, 2.401, 6.354], [0.735, 4.496, 10.511], [4.021, 10.445, 8.55], [7.293, 3.114, 5.942], [2.915, 6.08, 5.417], [0.921, 2.976, 10.001], [3.371, 5.82, 8.572], [4.822, 3.277, 6.861], [7.117, 3.914, 8.971], [10.577, 9.76, 10.354], [1.555, 5.878, 6.306], [8.032, 5.185, 11.748], [3.652, 4.265, 8.99], [3.831, 10.454, 5.43], [1.917, 5.953, 7.888], [3.85, 1.557, 8.639], [6.113, 4.17, 6.388], [2.523, 1.608, 12.021], [10.702, 7.542, 14.35], [9.485, 5.895, 11.797], [7.348, 9.91, 10.451], [1.891, 1.73, 6.282], [5.171, 9.845, 7.568], [8.401, 2.284, 16.16], [8.015, 0.734, 7.099], [0.844, 2.901, 6.787], [7.041, 7.398, 13.621], [9.223, 9.119, 5.932], [2.683, 10.059, 7.714], [0.941, 3.118, 8.4], [10.363, 8.406, 9.543], [7.412, 8.58, 9.453], [2.395, 0.167, 6.228], [1.555, 6.149, 12.403], [8.116, 6.948, 14.729], [8.362, 2.306, 6.92], [2.287, 2.366, 10.588], [4.749, 7.971, 5.511], [0.517, 7.113, 6.049], [4.431, 6.442, 5.896], [8.834, 7.885, 9.805], [0.293, 8.938, 8.048], [10.264, 1.934, 10.52], [5.069, 9.499, 5.969], [7.312, 8.886, 12.939], [7.1, 2.447, 17.922], [6.338, 2.94, 13.166], [4.313, 9.459, 20.283], [5.431, 7.711, 20.572], [6.796, 0.708, 22.045], [5.638, 9.532, 16.267], [4.312, 5.964, 20.284], [5.428, 0.71, 20.57], [8.314, 9.67, 16.092], [5.856, 5.87, 16.435], [8.094, 9.453, 21.673], [4.313, 2.462, 20.282], [3.785, 4.429, 14.682], [9.564, 5.957, 20.284], [6.84, 2.454, 20.086], [9.238, 0.704, 22.095], [3.068, 3.132, 16.808], [9.514, 7.938, 15.967], [2.846, 9.458, 21.677], [1.6, 2.405, 17.958], [3.989, 4.212, 22.096], [10.124, 6.084, 16.607], [5.672, 7.743, 18.424], [9.238, 4.202, 22.094], [5.428, 4.213, 20.57], [9.243, 7.706, 22.101], [8.091, 2.453, 21.671], [4.335, 0.509, 16.814], [0.626, 7.809, 18.454], [8.039, 4.356, 17.605], [2.843, 2.46, 21.672], [4.909, 4.087, 16.337], [1.547, 4.21, 22.046], [9.565, 9.453, 20.283], [1.562, 9.593, 17.968], [8.179, 0.672, 18.168], [10.682, 7.705, 20.575], [10.678, 4.205, 20.571], [1.594, 9.449, 20.093], [8.094, 5.954, 21.673], [8.15, 7.636, 17.634], [6.966, 9.417, 17.805], [3.995, 7.712, 22.103], [9.509, 0.713, 16.661], [5.625, 2.212, 16.605], [5.627, 4.161, 18.418], [5.678, 0.572, 18.464], [6.842, 9.452, 20.089], [6.801, 7.706, 22.046], [2.104, 3.336, 14.935], [2.811, 0.81, 18.156], [6.797, 4.208, 22.044], [2.843, 5.961, 21.676], [2.916, 5.911, 17.165], [1.59, 2.454, 20.088], [10.815, 9.55, 16.386], [1.17, 5.947, 17.921], [6.841, 5.956, 20.088], [5.52, 7.459, 14.167], [1.591, 5.954, 20.09], [0.569, 4.114, 18.454], [5.186, 4.015, 12.18], [3.989, 0.712, 22.095], [9.563, 2.453, 20.28], [10.786, 0.785, 18.373], [1.552, 7.705, 22.051], [1.548, 0.71, 22.046], [0.667, 2.235, 16.105], [6.96, 6.047, 18.048], [3.125, 9.197, 16.918], [10.679, 0.704, 20.571], [2.81, 6.961, 14.429], [6.478, 3.88, 14.86], [4.791, 9.959, 13.483], [4.213, 5.934, 12.849], [8.829, 4.411, 15.499], [6.622, 0.836, 12.71], [3.868, 0.858, 14.926], [2.182, 2.718, 13.131], [0.921, 4.933, 14.621], [4.289, 7.465, 16.221]]}, "notes_on_the_results": {"known_limit": "Where our DFT code holds a lanthanide's 4f shell in the core, it uses pslibrary's PAW files with an added f projector. That projector was set by agreement with VASP, so a repeat in VASP isn't wholly independent. "}, "run_times": ["melt and quench of 2 cells with the learned potential PET-MAD, 64 runs (154 atoms): 2,962 to 6,970 s each on 4 vCPUs (AMD EPYC).", "r²SCAN relaxation in our DFT code, 128 runs (154 atoms): 125 to 928 s each on 16 vCPUs (AMD EPYC, Intel Xeon).", "HSE06 single point in our DFT code, 4 runs (154 atoms): 391 to 704 s each on 16 vCPUs (AMD EPYC, Intel Xeon)."]}